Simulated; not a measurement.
{"formula": "Fe2GeS4", "space_group": "Pnma", "property": "a calculation that gave no result", "of": {"calculation": "magnetocrystalline anisotropy", "settings": {"functional": "r2SCAN", "self-consistent": false}}, "method": {"name": "magnetocrystalline anisotropy, for the crystal as relaxed in r²SCAN", "program": "dft"}, "notes": ["The remaining notes are on the crystal's structure and ground state.", "A real form can lie above another if it is made at high pressure or temperature. DFT can also misrank two forms, as r²SCAN puts rutile above anatase, and hcp Co above bcc.", "r²SCAN's large moments can open a gap in a chalcogenide or pnictide of Fe, Co or Ni that is really a metal, as FeSe is, though a real gap may also be over twice as wide.", "r²SCAN can choose the wrong magnetic order, or give one to a crystal that really has none."], "caution": "The crystal's structure or ground state is in some doubt; see the notes after the results.", "structure": {"cell": {"a": 12.36, "b": 7.164, "c": 5.915}, "sites": [["Fe", "4a", 0, 0, 0], ["Fe", "4c", 0.2274, 0.25, 0.4912], ["Ge", "4c", 0.4119, 0.25, 0.9199], ["S", "4c", 0.0756, 0.25, 0.7444], ["S", "4c", 0.4072, 0.25, 0.2948], ["S", "8d", 0.1664, 0.5061, 0.2498]], "relaxed_in": "r²SCAN", "starting_structure": "a measured one from the Crystallography Open Database"}, "ground_state": {"method": "r²SCAN", "program": "dft", "energy_above_hull_meV_per_atom": 42, "magnetic_order": "antiferromagnetic"}, "notes_on_the_results": {"notes": ["The anisotropy is not settled, since the spins' response to spin–orbit coupling comes out unstable. An unstable response may be the method's fault, or the calculated collinear order may be no minimum.", "The remaining notes are on the crystal's structure and ground state.", "The crystal lies 42 meV per atom above another structure of this formula, one from our own calculations in space group P-42m."]}, "run_times": {"this_calculation": ["r²SCAN single point with force-theorem magnetic anisotropy, stopped by an error, 3 runs (28 atoms, 32 k-points, spin-polarised): 2.3 to 12 min each on 16 vCPUs (AMD EPYC), summing to 18 min."]}}